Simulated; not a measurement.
{"formula": "Pd4AgAu", "space_group": "P2/c", "property": "electric field gradients and quadrupole couplings", "method": {"name": "r²SCAN", "program": "our DFT code", "known_error": "These runs use our DFT code's usual PAW data, as the ground state did."}, "notes": ["The gradients are for atoms at rest. Vzz is the tensor's principal value of largest size. A coupling is the size of eQVzz/h, for the isotope's tabulated quadrupole moment Q (Stone, IAEA, INDC(NDS)-0833, 2021). A site's number counts its element's sites in the structure's order.", "Spin–orbit coupling is left out, which can move the gradients at and beside Au. In our tests it moved some heavy elements' by next to nothing, and Bi's in Bi₂Se₃ by over half.", "The gradients are those of the magnetic state, whose order, uneven filling of the orbitals or slight distortion can give a site a gradient or an asymmetry that the structure's symmetry forbids. Where it makes a site's atoms differ, the largest is given. An NQR line leaves out the hyperfine field of that order, which would split it."], "caution": "Some of these results are doubtful; see the notes after them.", "values": {"sites": {"Pd1": {"Vzz_1e21_V_per_m2": -1.3, "asymmetry": 0.35, "isotope": "105Pd", "quadrupole_coupling_size_MHz": 20.8, "highest_NQR_line_MHz": 6.08}, "Pd2": {"Vzz_1e21_V_per_m2": -1.36, "asymmetry": 0.66, "isotope": "105Pd", "quadrupole_coupling_size_MHz": 21.6, "highest_NQR_line_MHz": 6.05}, "Ag": {"Vzz_1e21_V_per_m2": 1.28, "asymmetry": 0.1}, "Au": {"Vzz_1e21_V_per_m2": 1.04, "asymmetry": 0.23, "Vzz_axis": "towards a neighbouring Pd", "isotope": "197Au", "quadrupole_coupling_size_MHz": 13.7, "highest_NQR_line_MHz": 6.93}}}, "structure": {"cell": {"a": 7.266, "b": 4.872, "c": 5.405, "beta": 98.61}, "sites": [["Pd", "4g", 0.1656, 0.0838, 0.414], ["Pd", "4g", 0.3332, 0.4133, 0.087], ["Ag", "2e", 0, 0.5861, 0.25], ["Au", "2f", 0.5, 0.9093, 0.25]], "relaxed_in": "r²SCAN", "starting_structure": "a calculated one from the Alexandria database"}, "ground_state": {"method": "r²SCAN", "program": "our DFT code", "energy_above_hull_meV_per_atom": 43, "magnetic_order": "ferromagnetic", "kind_of_order_is_decided_in_this_method": false}, "notes_on_the_results": {"notes": ["At Au, a coarser mesh of k-points changes the gradient by 6%.", "By Löwdin's projections in our DFT code, Au's d orbitals hold 9.72 electrons, and dxy + dx²−y² − (dxz + dyz)/2 − dz² is +0.01, with z along the axis of Vzz. These counts move charge from anions to cations, so they compare only between sites with like neighbours, and to about 0.03 electron. A positive imbalance makes Vzz more positive, but uneven p orbitals, which aren't counted, often outweigh it.", "The gradient at Pd1 and Pd2 is what is left of large parts that cancel. In our repeats of gradients over 0.3 × 10²¹ V/m² that passed our other checks, our DFT code's and VASP's sizes differed by over a quarter at 3 of 36 sites of Pd.", "The gradient at Au is less sure than the known error says. Those of linear gold(I) were 11 to 38% too small, and those of square-planar gold(III) up to 1.9 mm/s off, most of all where the measured one is near zero.", "At Pd1, Pd2 and Ag, a coarser mesh of k-points may change the gradient by up to a quarter, or by 0.04 × 10²¹ V/m² where it is small.", "The remaining notes are on the crystal's structure and ground state.", "The magnetic order is undecided, since the lowest states are too close to rank with confidence. DFT often gives a metal weak moments that the real one lacks, so this one's may not be real.", "We don't give the band gap with spin–orbit coupling, which is in doubt."]}, "run_times": {"this_property": ["Our DFT code, r²SCAN single point with electric field gradients (12 atoms, 960 k-points, spin-polarised): 1.8 min on 16 vCPUs (Intel Xeon).", "Our DFT code, r²SCAN single point with electric field gradients on a coarser k-mesh as a check (12 atoms, 450 k-points, spin-polarised): 69 s on 16 vCPUs (Intel Xeon).", "Our DFT code, r²SCAN single point (12 atoms, 450 k-points, spin-polarised): 2.2 min on 16 vCPUs (Intel Xeon).", "Together these used 83 vCPU-minutes."]}}